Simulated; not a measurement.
{"series": "Interstitial Mg at the dislocations of AlN", "what_changes": "the dislocation", "about": "These values are gathered from the members' own records, and the series may have further members that aren't given here. A pair of members is compared in the methods that have both. The methods disagree on it if two put it in opposite orders, each by more than any stated margin, and it's otherwise too close to tell if one is within that margin. Signs are counted likewise. A percentage is null where the mean size is within the margin. Agreement between methods doesn't show that they're right.", "quantities": [{"quantity": "the binding energy at the best place found, with the Fermi level at mid-gap unless a note says otherwise, in eV (positive for attraction)", "methods_and_checks": ["Plane-wave PAW DFT, on periodic arrays of dislocations 1 to 4 nm apart. r²SCAN relaxed the structures, and the other methods are single points. This kind of calculation missed its small check against measurements. In Si, r²SCAN binds neutral O 44% and neutral B 90% more strongly than measured, and neutral Au 53% more weakly, though measurements average over sites. A weaker check of sites, mostly against images of nitride alloys, passed with 9 of 10: in eight cases in GaN, AlN and diamond (four from one experiment) r²SCAN puts the solute on the observed side of the core, as its size alone would, and in GaN it picks the dislocation that gathers more Al, but not the one that gathers more Mg. Binding energies in other hosts, and the charge levels, are unchecked."], "members": [{"member": "perfect basal screw dislocation (shuffle set)", "note": "Its charge is +1 at the core and +2 in the perfect crystal. Its record lists doubts.", "r²SCAN": 2.33, "HSE06": 1.97, "dielectric-dependent r²SCAN hybrid": 2.33}, {"member": "threading edge (a-type) dislocation (4 ring)", "note": "Its charge is 0 at the core and +2 in the perfect crystal. Its record lists doubts.", "r²SCAN": 5.09, "HSE06": 4.58, "dielectric-dependent r²SCAN hybrid": 4.81}, {"member": "threading screw (c-type) dislocation", "note": "Its charge is 0 at the core and +2 in the perfect crystal. Its record lists doubts.", "r²SCAN": 6.34, "HSE06": 5.85, "dielectric-dependent r²SCAN hybrid": 6.1}, {"member": "threading mixed (a+c) dislocation", "note": "Its charge is 0 at the core and +2 in the perfect crystal. Its record lists doubts.", "r²SCAN": 5.83, "HSE06": 5.32, "dielectric-dependent r²SCAN hybrid": 5.75}], "agreement": {"margin": 0.03, "all methods": {"on_each_member's_sign": {"agree": 4, "disagree": 0}, "on_each_pair's_order": {"agree": 6, "disagree": 0}}, "HSE06 against r²SCAN": {"on_each_member's_sign": {"agree": 4, "disagree": 0}, "on_each_pair's_order": {"agree": 6, "disagree": 0}, "mean_difference": -0.467, "mean_absolute_difference_as_percent_of_the_mean_size": 9.5, "mean_absolute_difference_in_changes_between_members_as_percent_of_their_mean_size": 3.7}, "dielectric-dependent r²SCAN hybrid against r²SCAN": {"on_each_member's_sign": {"agree": 4, "disagree": 0}, "on_each_pair's_order": {"agree": 6, "disagree": 0}, "mean_difference": -0.15, "mean_absolute_difference_as_percent_of_the_mean_size": 3.1, "mean_absolute_difference_in_changes_between_members_as_percent_of_their_mean_size": 7.8}}}]}